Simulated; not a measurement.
{"material": "amorphous SiO₂/largely crystalline HfO₂ with an oxide layer of 75% Ti and 25% Pm", "family": "dipole layers between amorphous silica and largely crystalline hafnia", "design": {"dopant": "Ti", "codopant": "Pm", "share": 25}, "added_cations_1e14_per_cm2": {"Pm": 1.81, "Ti": 5.44}, "method": "Learned potentials made this structure. NEP89 quenched the two films, and PET-MAD relaxed them, and then, with every mass set to 25 u, melted the middle of the stack at 5000 K, held it at 3200 K for 4.5 ps, cooled it to 1400 K in 9 ps and then to 100 K, and relaxed it. r²SCAN in our DFT code at 500 eV (PAW, Γ point, dipole correction) then relaxed it for up to 12 steps, towards 0.12 eV/Å. Atoms tagged 0 stayed where the potentials put them, and those tagged 2 moved as one body. The undoped stacks' and crystalline oxides' values were calculated beforehand in our DFT code, with the same PAW files. A threshold shift is the vacuum step of a blank, which is the same stack with a layer of HfO₂, less this stack's. The learned potential is poor for open 4f shells, so it melted La in place of Pm, and only the DFT relaxation tells the two apart. There Pm is trivalent, with its 4f electrons held in the core, so their levels are left out of the gap.", "check_against_measurements": "This method missed its check: for six elements, differences between mean shifts were 0.32 V off, where 0.25 was allowed and predicting no change gives 0.44. That supports a large change's direction, and not its size. The other quantities are unchecked. No measured shift was compared for Pm. Measured with Ti alone, in other stacks: about +0.25 V for 1 nm of its oxide (Maeng et al., Applied Physics Letters 96, 082905, 2010).", "limits": "There is no silicon channel, gate metal or fixed charge, and the layer was put at the interface by hand. The potentials have no explicit long-range electrostatics. PET-MAD's energies favour large dipoles more than r²SCAN's do, so it probably exaggerates differences between layers. The slab's free faces can set its gap. The melt's height is fixed by an assumed volume for each oxide, which the added thickness mostly repeats.", "note": "This is one small glass. Its step scatters from glass to glass by 0.6 to 1.2 V, depending on the layer, so only the mean of many is a prediction. A state's shares are as our DFT code divides it among the atoms, and another division would give other shares.", "caution": "Some of these results are doubtful; see the notes after them.", "zero_of_the_shifts": "The blank only adds HfO₂ to HfO₂, which should shift nothing, yet its vacuum step lies 0.26 ± 0.05 V from that of the stack with no layer, for an unknown cause. So the zero of these shifts is unsure by about that much, and those from the blank were mostly more negative than the measured ones. This layer's mean shift is negative from the blank and positive from the stack with no layer, so the calculation doesn't show which way it moves a threshold.", "threshold_shift_of_all_cells_V": {"mean": -0.133, "standard_error": 0.073, "cells": 127, "mean_from_the_stack_with_no_layer": 0.135}, "r2SCAN": {"vacuum_step_hafnia_less_silica_eV": -1.337, "slab_gap_eV": 3.269, "highest_filled_state_shares": {"O": 0.95, "Si": 0.0, "Hf": 0.05, "Ti": 0.0, "Pm": 0.0}, "lowest_empty_state_shares": {"O": 0.19, "Si": 0.0, "Hf": 0.04, "Ti": 0.75, "Pm": 0.02}, "threshold_shift_V": 0.589, "largest_force_left_eV_per_angstrom": 0.206, "dopants": {"Pm": {"effective_coordination_number": 5.11, "oxygen_bond_angstrom": 2.384, "share_of_its_oxygens_on_Si": 0.36, "share_of_its_oxygens_on_Hf": 0.45}, "Ti": {"effective_coordination_number": 4.39, "oxygen_bond_angstrom": 1.881, "share_of_its_oxygens_on_Si": 0.26, "share_of_its_oxygens_on_Hf": 0.67}}, "Si_O_Si_bridges": 43, "oxygens_on_one_Si": 10, "O_O_bonds": 0}, "structure_from_the_learned_potentials": {"cell_angstrom": [10.5, 10.5, 29.0], "elements": "O Si Si O Si Si O O O O O O O O Si Si O Si O O Si O Si O O O O O O O O O Si Si Si Si O Si O O O O O O O O O Si Si Si O O Si O Si Si Si O O Si O Si O O O O O O O O Si O O O O Hf O Hf Hf O O Hf O O Hf O O O O O O O O O Hf O O O O Hf Hf O Hf Hf Hf O O Hf O Hf O O Hf Hf Hf O Hf O Hf Hf O Hf O O O O O O O O O O O O Hf O O Hf O O Hf Hf O O O O O O O O Ti O Ti Ti O Pm Pm O O Ti Ti O O O O O Ti", "tags": "00111101010010011110101010000111100000111001111110000100010111100000100121211221211121122222111212121221122221222221121211111112212111122221121211111111111111111111111", "positions_angstrom": [[3.792, 8.636, 7.734], [7.759, 6.128, 6.001], [9.799, 1.054, 9.454], [5.184, 1.785, 16.352], [10.495, 8.72, 8.968], [2.249, 9.25, 11.057], [2.529, 9.743, 5.805], [4.169, 5.169, 9.945], [0.84, 8.974, 7.608], [9.642, 7.373, 8.998], [9.82, 1.981, 8.136], [0.315, 0.647, 6.116], [0.992, 8.692, 10.226], [5.934, 2.507, 5.71], [5.158, 8.145, 8.475], [7.502, 2.223, 11.281], [8.543, 6.159, 12.392], [3.16, 1.123, 9.178], [4.395, 3.485, 11.899], [5.305, 6.587, 8.093], [0.863, 1.036, 12.076], [7.894, 6.068, 7.612], [4.913, 4.987, 11.406], [7.062, 10.428, 5.665], [8.61, 1.513, 10.384], [6.581, 5.103, 5.553], [7.075, 1.338, 7.862], [5.059, 8.904, 5.427], [7.426, 7.683, 5.592], [5.211, 8.312, 10.084], [2.888, 8.011, 11.834], [6.193, 0.121, 10.131], [8.025, 5.078, 11.341], [0.003, 4.905, 6.14], [1.467, 10.311, 6.889], [2.9, 5.617, 5.934], [6.392, 8.9, 7.732], [5.436, 4.038, 6.018], [2.172, 4.703, 11.73], [4.591, 6.013, 12.608], [1.863, 2.261, 12.475], [0.161, 3.307, 5.986], [8.515, 2.015, 5.814], [6.469, 5.23, 11.049], [8.158, 3.568, 11.992], [0.586, 1.118, 10.456], [2.853, 2.464, 10.053], [9.6, 6.942, 13.378], [6.076, 1.368, 9.125], [7.073, 1.446, 6.244], [10.377, 5.223, 7.738], [4.625, 1.343, 8.442], [3.629, 8.592, 6.098], [8.83, 5.068, 9.94], [6.535, 8.962, 6.093], [9.963, 1.967, 6.516], [4.356, 5.309, 8.358], [6.372, 2.603, 10.167], [9.2, 5.596, 5.418], [2.806, 3.237, 11.511], [3.119, 10.266, 10.099], [5.73, 9.455, 11.153], [9.514, 10.004, 9.092], [1.372, 5.433, 5.466], [4.016, 4.548, 5.347], [2.956, 5.472, 7.559], [5.168, 4.098, 7.633], [2.117, 0.875, 7.963], [4.56, 6.94, 16.549], [3.246, 7.139, 5.526], [9.157, 5.873, 8.591], [7.991, 1.394, 16.654], [4.206, 7.452, 23.653], [0.745, 4.381, 19.847], [0.708, 10.266, 23.608], [7.504, 2.692, 18.226], [2.342, 2.303, 16.706], [0.708, 3.646, 22.118], [4.208, 8.898, 22.131], [2.888, 7.877, 14.48], [5.96, 5.061, 21.637], [2.354, 9.112, 19.026], [5.824, 3.994, 17.989], [9.431, 8.534, 13.094], [4.207, 3.646, 22.121], [4.184, 9.154, 19.96], [8.673, 1.545, 19.318], [5.96, 10.311, 21.647], [0.707, 5.012, 23.593], [7.705, 10.266, 23.608], [7.71, 5.013, 23.594], [2.458, 5.06, 21.638], [7.84, 4.313, 15.347], [7.585, 9.215, 19.925], [2.55, 6.299, 12.932], [7.705, 2.208, 23.649], [1.097, 0.427, 18.576], [7.705, 7.453, 23.652], [4.449, 6.181, 19.772], [5.956, 6.308, 23.223], [4.194, 2.688, 17.989], [4.205, 2.206, 23.652], [0.708, 8.9, 22.134], [2.651, 5.28, 19.482], [1.764, 4.098, 15.938], [2.458, 2.532, 21.836], [9.458, 7.785, 21.842], [7.707, 8.899, 22.132], [9.456, 10.312, 21.652], [5.8, 10.24, 19.482], [5.956, 7.785, 21.84], [2.457, 10.312, 21.649], [9.457, 6.307, 23.224], [9.456, 1.065, 23.232], [2.457, 6.308, 23.223], [7.668, 3.933, 19.988], [8.043, 7.927, 18.348], [0.707, 2.208, 23.648], [9.405, 5.09, 19.48], [5.957, 1.061, 23.23], [6.081, 9.772, 17.56], [9.867, 0.04, 19.55], [7.926, 10.269, 14.53], [4.018, 3.636, 19.896], [3.082, 0.172, 15.088], [5.156, 9.294, 14.899], [3.64, 0.347, 17.893], [9.456, 2.533, 21.838], [4.211, 10.264, 23.605], [7.083, 6.331, 19.053], [4.208, 5.012, 23.594], [0.67, 8.942, 20.077], [10.401, 3.662, 15.19], [9.635, 6.852, 18.7], [2.62, 6.995, 16.427], [9.458, 5.06, 21.636], [5.955, 2.533, 21.837], [7.706, 3.647, 22.119], [2.458, 7.786, 21.841], [5.806, 1.663, 19.035], [1.626, 0.421, 16.578], [2.457, 1.063, 23.231], [2.06, 8.931, 16.964], [0.707, 7.452, 23.652], [10.291, 0.306, 15.792], [1.764, 10.182, 12.345], [0.594, 6.5, 13.14], [2.329, 7.098, 18.595], [7.264, 1.28, 12.555], [2.785, 5.317, 14.813], [8.393, 9.997, 12.83], [9.274, 9.577, 17.946], [8.616, 10.2, 16.286], [5.833, 5.13, 19.588], [4.656, 9.881, 12.294], [6.142, 7.172, 15.124], [8.5, 2.328, 14.404], [0.817, 5.703, 16.594], [8.987, 4.176, 17.715], [4.804, 0.064, 16.402], [9.364, 5.02, 15.956], [7.08, 9.028, 11.96], [9.945, 0.891, 12.842], [9.125, 6.547, 14.886], [7.77, 8.236, 16.404], [3.021, 4.507, 17.618], [3.64, 9.442, 13.82]]}, "structure_after_r2SCAN": {"cell_angstrom": [10.5, 10.5, 29.0], "elements": "O Si Si O Si Si O O O O O O O O Si Si O Si O O Si O Si O O O O O O O O O Si Si Si Si O Si O O O O O O O O O Si Si Si O O Si O Si Si Si O O Si O Si O O O O O O O O Si O O O O Hf O Hf Hf O O Hf O O Hf O O O O O O O O O Hf O O O O Hf Hf O Hf Hf Hf O O Hf O Hf O O Hf Hf Hf O Hf O Hf Hf O Hf O O O O O O O O O O O O Hf O O Hf O O Hf Hf O O O O O O O O Ti O Ti Ti O Pm Pm O O Ti Ti O O O O O Ti", "tags": "00111101010010011110101010000111100000111001111110000100010111100000100121211221211121122222111212121221122221222221121211111112212111122221121211111111111111111111111", "positions_angstrom": [[3.792, 8.636, 7.734], [7.759, 6.128, 6.001], [9.789, 1.068, 9.458], [5.371, 1.462, 15.994], [10.509, 8.707, 8.971], [2.225, 9.28, 11.057], [2.529, 9.743, 5.805], [4.144, 5.176, 9.941], [0.84, 8.974, 7.608], [9.63, 7.377, 8.993], [9.82, 1.981, 8.136], [0.315, 0.647, 6.116], [1.037, 8.622, 10.203], [5.934, 2.507, 5.71], [5.158, 8.145, 8.475], [7.479, 2.276, 11.224], [8.389, 6.262, 12.346], [3.169, 1.101, 9.167], [4.376, 3.474, 11.909], [5.305, 6.587, 8.093], [0.791, 1.08, 12.081], [7.894, 6.068, 7.612], [4.877, 4.972, 11.395], [7.062, 10.428, 5.665], [8.574, 1.512, 10.365], [6.581, 5.103, 5.553], [7.075, 1.338, 7.862], [5.059, 8.904, 5.427], [7.426, 7.683, 5.592], [5.212, 8.305, 10.075], [2.925, 8.083, 11.888], [6.186, 0.146, 10.085], [7.98, 5.107, 11.316], [0.003, 4.905, 6.14], [1.467, 10.311, 6.889], [2.9, 5.617, 5.934], [6.392, 8.9, 7.732], [5.436, 4.038, 6.018], [2.145, 4.652, 11.577], [4.568, 5.989, 12.624], [1.85, 2.264, 12.504], [0.161, 3.307, 5.986], [8.515, 2.015, 5.814], [6.422, 5.232, 11.035], [8.134, 3.603, 11.966], [0.559, 1.202, 10.46], [2.866, 2.426, 10.05], [9.593, 6.992, 13.207], [6.071, 1.397, 9.103], [7.073, 1.446, 6.244], [10.377, 5.223, 7.738], [4.625, 1.343, 8.442], [3.629, 8.592, 6.098], [8.814, 5.075, 9.938], [6.535, 8.962, 6.093], [9.963, 1.967, 6.516], [4.356, 5.309, 8.358], [6.363, 2.66, 10.105], [9.2, 5.596, 5.418], [2.796, 3.192, 11.49], [3.116, 10.258, 10.096], [5.767, 9.467, 11.092], [9.548, 10.003, 9.138], [1.372, 5.433, 5.466], [4.016, 4.548, 5.347], [2.956, 5.472, 7.559], [5.168, 4.098, 7.633], [2.117, 0.875, 7.963], [4.612, 6.426, 16.192], [3.246, 7.139, 5.526], [9.157, 5.873, 8.591], [8.15, 1.224, 16.385], [3.876, 7.16, 23.328], [0.416, 4.068, 19.518], [0.378, 9.975, 23.283], [7.425, 2.378, 17.95], [2.241, 1.961, 16.324], [0.378, 3.355, 21.793], [3.878, 8.606, 21.806], [2.775, 7.587, 14.398], [5.63, 4.77, 21.312], [2.051, 8.543, 18.855], [5.68, 3.707, 17.671], [9.421, 8.601, 13.083], [3.877, 3.354, 21.795], [3.871, 8.814, 19.655], [8.82, 1.496, 19.002], [5.63, 10.02, 21.322], [0.377, 4.72, 23.268], [7.375, 9.974, 23.282], [7.38, 4.721, 23.268], [2.128, 4.769, 21.312], [7.574, 4.53, 15.01], [7.195, 8.918, 19.658], [2.439, 6.234, 12.805], [7.375, 1.916, 23.324], [1.099, -0.026, 18.317], [7.375, 7.161, 23.327], [4.126, 5.689, 19.447], [5.626, 6.016, 22.898], [4.113, 2.38, 17.61], [3.875, 1.914, 23.326], [0.378, 8.608, 21.808], [2.357, 4.768, 19.119], [1.524, 3.72, 15.583], [2.128, 2.24, 21.511], [9.128, 7.494, 21.516], [7.377, 8.608, 21.807], [9.126, 10.02, 21.326], [5.468, 9.966, 19.168], [5.626, 7.493, 21.515], [2.127, 10.021, 21.324], [9.126, 6.015, 22.898], [9.126, 0.773, 22.907], [2.127, 6.016, 22.898], [7.4, 3.712, 19.67], [7.697, 7.811, 17.989], [0.377, 1.917, 23.323], [9.12, 4.898, 19.155], [5.627, 0.769, 22.905], [5.98, 9.312, 17.343], [9.804, -0.139, 19.268], [7.763, 10.317, 14.353], [3.642, 3.105, 19.479], [3.233, -0.179, 14.916], [5.218, 8.812, 14.665], [3.768, 0.227, 17.575], [9.126, 2.241, 21.513], [3.881, 9.972, 23.28], [6.756, 6.162, 18.672], [3.878, 4.72, 23.268], [0.293, 8.574, 19.774], [10.085, 3.439, 14.907], [9.278, 6.653, 18.347], [2.704, 6.525, 16.216], [9.128, 4.769, 21.311], [5.625, 2.241, 21.512], [7.376, 3.356, 21.794], [2.128, 7.495, 21.516], [5.808, 1.366, 18.735], [1.74, -0.009, 16.373], [2.127, 0.771, 22.906], [2.269, 8.547, 16.832], [0.377, 7.161, 23.327], [10.43, -0.293, 15.582], [1.633, 10.193, 12.288], [0.511, 6.558, 12.662], [2.026, 6.602, 18.328], [7.145, 1.334, 12.467], [2.511, 5.036, 14.527], [8.388, 10.05, 12.719], [8.963, 9.458, 17.774], [8.689, 9.925, 15.958], [5.664, 4.868, 19.21], [4.714, 9.86, 12.244], [6.252, 6.641, 14.773], [8.081, 2.337, 14.326], [0.612, 5.262, 16.403], [8.723, 3.99, 17.393], [4.906, -0.244, 16.078], [9.278, 4.915, 15.739], [7.164, 9.04, 11.8], [9.859, 0.993, 12.835], [9.348, 6.477, 14.716], [7.761, 8.073, 15.993], [2.868, 4.223, 17.178], [3.736, 9.073, 13.648]]}, "notes_on_the_results": {"known_limit": "Where our DFT code holds a lanthanide's 4f shell in the core, it uses pslibrary's PAW files with an added f projector. That projector was set by agreement with VASP, so a repeat in VASP isn't wholly independent. "}, "run_times": ["melt and quench of 2 cells with the learned potential PET-MAD, 64 runs (167 atoms): 2,032 to 8,424 s each on 4 vCPUs (AMD EPYC, Intel Xeon).", "r²SCAN relaxation in our DFT code, 128 runs (167 atoms): 123 to 1,285 s each on 16 vCPUs (AMD EPYC, Intel Xeon).", "HSE06 single point in our DFT code, 4 runs (167 atoms): 502 to 1,219 s each on 16 vCPUs (AMD EPYC, Intel Xeon)."]}